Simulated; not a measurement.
{"material": "amorphous B₅₅H₄₅ at 1.846 g/cm³", "family": "covalent amorphous films", "design": {"base": "B", "second": "H", "second_percent": 45, "third": null, "third_percent": 0, "fourth": null, "fourth_percent": 0, "packing": 101}, "nominal_atomic_percent": {"B": 55.0, "H": 45.0}, "method": "Learned potentials (NEPs) cooled 6 melts of about 147 atoms (starting temperature 2000 to 2300 K) at 4.4 to 19 K/ps, at the design's density. Of several coolings of each, the amorphous one of lowest energy was annealed by the learned potential PET-MAD. The amorphous ones were 6 from NEP89. r²SCAN+rVV10 then relaxed each glass's atoms at 0 K. Springs hindered gas molecules from forming while it was hot, and where there is Si they also hinder any O from bonding to C or H. The density is an input. So fast a quench leaves far more dangling bonds than a real film has, and the composition may really crystallise or unmix. VASP then calculated the cells in r²SCAN+rVV10 at one k-point, without spin. A cell counts as relaxed if no force is over 0.15 eV/Å. A learned potential proposes how the ions follow a strain or a field, and directions in which it slides are pinned. That can leave one cell's modulus a fifth too high. The moduli are Voigt's averages, an upper bound. Neighbours are counted within 0.4 Å of the sum of their covalent radii but not across four-membered rings, and their means are over the atoms other than hydrogen. The mean bond length averages each kind of bond's median, and leaves out bonds to hydrogen. The formation energy is from the elements' crystals and molecules, whose runs had their own cutoff and k-meshes, with no correction. The electrons' responses are plain r²SCAN's. The spectrum is of independent electrons on a finer mesh, with the empty bands raised by HSE06's shift. The index is at 633 nm, from ε∞ in a finite field, with that spectrum's dispersion. A defect's absorption can pull a cell's index below √ε∞.", "check_against_measurements": {"summary": "Against measurements on deposited films, at their measured densities, this method's mean error, and its root-mean-square error in a change, were: Young's modulus 15% high and 31% (9 cases, and 4 with no value); index 31% high and 76% (10 cases, and 7 with no value); dielectric constant κ 4% low and 23% (13 cases, and 1 with no value). Over amorphous materials of all sorts, they were 1% high and 2% for 50 bond lengths, and 1% high and 13% for 53 coordination numbers. The index did no better than predicting no change. No formation energy or thermal conductivity was compared.", "properties": {"Young's modulus": {"bar": "missed, with an error in a change of 31%, against a bar of 22% and 143% for predicting no change", "least_change_taken_as_resolved": "37%"}, "dielectric constant κ": {"bar": "missed, with an error in a change of 23%, against a bar of 15% and 40% for predicting no change", "least_change_taken_as_resolved": "27%"}, "mean bond length": {"bar": "missed, with an error in a change of 2.7% among films, against a bar of 2% and 22% for predicting no change", "least_change_taken_as_resolved": "4%"}, "mean coordination number": {"bar": "missed, with an error in a change of 13% (15% among films), against a bar of 10% and 69% for predicting no change", "least_change_taken_as_resolved": "17%"}}, "failed": {"refractive index": "an error in a change of 76%, against a bar of 3.5% and 18% for predicting no change"}}, "density_g_per_cm3": {"mean": 1.846, "standard_error": 0.0, "cells": 5}, "youngs_modulus_gpa": {"mean": 172.932, "standard_error": 6.762, "cells": 5}, "refractive_index": {"mean": 2.572, "standard_error": 0.121, "cells": 2}, "static_dielectric_constant": {"mean": 7.99, "standard_error": 1.009, "cells": 2}, "mean_coordination": {"mean": 6.304, "standard_error": 0.031, "cells": 5}, "mean_bond_length_angstrom": {"mean": 1.76, "standard_error": 0.006, "cells": 5}, "formation_energy_ev_per_atom": {"mean": 0.09, "standard_error": 0.006, "cells": 5}, "pressure_gpa": {"mean": 19.136, "standard_error": 0.671, "cells": 5}, "reuss_lower_bound_on_youngs_modulus_gpa": 158.101, "neighbours": {"B": {"B": {"number": 5.411, "median_distance_angstrom": 1.76}, "H": {"number": 0.894, "median_distance_angstrom": 1.172}}, "H": {"B": {"number": 1.094, "median_distance_angstrom": 1.172}}}, "notes_on_the_results": {"remarks": ["At this density 1 of the 6 melts ended with a large hole, or with no network that runs through the cell in all three directions, and is left out.", "Cell 1 gave no response to a field. Its ε∞ was very uneven or far too large, as a level in the gap can make it, and is left out.", "HSE06's highest filled and lowest empty levels at Γ, which may be a defect's, lie 0.63, 1.78, 1.05 eV apart in the cells. It puts the six levels on each side of the gap 0.66 eV further apart, on average, than r²SCAN does.", "The cells' own indices are 2.692, 2.451.", "These cells' mean spectrum absorbs at the index's wavelength (α is about 80,000 cm⁻¹), so that figure is the real part."]}, "run_times": ["melt and quenches on learned NEPs in LAMMPS, and an anneal on PET-MAD-S 1.6, 6 runs (146 to 148 atoms): 7,671 to 8,318 s each on 4 vCPUs (AMD EPYC).", "r²SCAN+rVV10 relaxation in VASP, 5 runs (146 to 148 atoms): 354 to 1,175 s each on 16 vCPUs (AMD EPYC, Intel Xeon).", "r²SCAN response to a field in VASP, 3 runs (146 to 148 atoms): 510 to 654 s each on 16 vCPUs (AMD EPYC, Intel Xeon).", "r²SCAN+rVV10 force constants in VASP, 3 runs (146 to 148 atoms): 512 to 875 s each on 16 vCPUs (AMD EPYC).", "r²SCAN+rVV10 elastic constants in VASP, 5 runs (146 to 148 atoms): 602 to 822 s each on 16 vCPUs (AMD EPYC, Intel Xeon).", "HSE06 levels in VASP, 3 runs (146 to 148 atoms): 48 to 51 s each on 16 vCPUs (AMD EPYC, Intel Xeon).", "r²SCAN optical spectrum in VASP, 3 runs (146 to 148 atoms): 189 to 227 s each on 16 vCPUs (AMD EPYC, Intel Xeon)."]}